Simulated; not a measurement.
{"formula": "WO2(SeO3)", "space_group": "Cc", "property": "refractive index and optical absorption", "method": {"name": "r²SCAN by independent particles, moved to HSE06's gap, without excitons, local fields, phonons or spin–orbit coupling", "program": "dft", "known_error": "In our tests on 54 crystals with direct gaps over 1.2 eV, it missed the refractive index measured below the gap by 3% on average, while Abbe numbers were about a quarter too high, and absorption near the edge was often only half the measured."}, "notes": ["If p, d or f levels of W form a band edge, spin–orbit coupling mixes them, which can brighten a weak or forbidden transition, though not one that parity forbids, and can shrink the spread between polarisations.", "The onsets share the error of HSE06's gap. In our tests on 25 oxides of early transition metals to which it gave 2 to 4 eV, HSE06 missed the measured gap, mostly an edge of absorption, by 0.4 eV on average, and was usually too wide.", "Coordinates of k are in the reciprocal axes of the conventional cell.", "The remaining notes are on the crystal's structure and ground state.", "The gap in r²SCAN is typically 20 to 30% too narrow, by our tests."], "values": {"refractive_index_at_long_wavelengths": 2.12, "electronic_permittivity": 4.5, "refractive_index_at_589_nm": 2.2, "refractive_index_at_589_nm_by_polarisation": {"along b": 2.09, "nearly perpendicular to the bc plane": 2.19, "at 8° from c": 2.31}, "birefringence_at_long_wavelengths": 0.19, "birefringence_at_589_nm": 0.218, "abbe_number": 20, "onset_of_direct_absorption_at_1_per_μm_eV": 3.71, "onset_above_band_gap_eV": 0.03, "onset_of_direct_absorption_at_10_per_μm_eV": 4.58, "direct_absorption_at_589_nm_per_μm": 0, "efficiency_of_an_ideal_solar_cell_0.5_μm_thick_by_direct_absorption_percent": 0.5}, "structure": {"cell": {"a": 8.623, "b": 6.612, "c": 7.29, "beta": 110}, "sites": [["W", "4a", 0, 0.0064, 0], ["Se", "4a", 0.0294, 0.4428, 0.2886], ["O", "4a", 0.0097, 0.2861, 0.087], ["O", "4a", 0.2076, 0.0254, 0.577], ["O", "4a", 0.229, 0.4341, 0.4119], ["O", "4a", 0.4479, 0.2241, 0.9196], ["O", "4a", 0.4664, 0.4268, 0.2411]], "relaxed_in": "r²SCAN", "starting_structure": "a calculated one from the Alexandria database"}, "ground_state": {"method": "r²SCAN", "program": "dft", "energy_above_hull_meV_per_atom": 45, "magnetic_order": "none"}, "notes_on_the_results": {"notes": ["Every transition is moved up by 0.89 eV, which makes the least direct gap 3.71 eV, as in HSE06. The band gap in HSE06 is 3.68 eV, and without phonons nothing is absorbed between the two.", "The transition across r²SCAN's least direct gap, at the zone-boundary point k = (0.5, 0.5, 0), is weak: its Kane energy 2|p|²/m is 0.73 eV, as a mean over polarisations. The first transition at that point whose mean Kane energy is 1 eV or more lies 1.91 eV higher.", "Some polarisation reaches 1 per μm at 3.71 eV, and at 4.02 eV all of them do, a spread of 0.32 eV. The first polarisation lies at 3° from c and the last nearly perpendicular to the bc plane, 88° apart.", "Up to 11 eV, the mean ε₂, smoothed by 0.1 eV, has peaks of 6.4 at 5.3 eV and 5.9 at 6.2 eV."]}, "run_times": {"this_property": ["HSE06 single point with band energies (14 atoms, 48 k-points, bands at 5 k-points): 33 s on 16 vCPUs (AMD EPYC).", "r²SCAN single point with independent-particle optics (14 atoms, 96 k-points, 48-point k-mesh for the optics, 113 bands, k·p interpolation between the k-points): 60 s on 4 vCPUs (AMD EPYC).", "r²SCAN single point with independent-particle optics (14 atoms, 96 k-points, 1 k-point for the optics, 33 empty bands): 32 s on 4 vCPUs (AMD EPYC).", "Together these used 15 vCPU-minutes."]}}